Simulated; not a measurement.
{"material": "amorphous Al₀.₈Si₀.₂O₁.₆ on Si", "family": "amorphous insulators on silicon, germanium and other cubic channels", "design": {"channel": "Si", "host": "Al", "guest": "Si", "share": 0.2, "nitrogen": 0}, "what": "one periodic stack of amorphous Al₀.₈Si₀.₂O₁.₆ and Si(001), with two interfaces", "formula": "Al40O96Si98", "method": "A stack is periodic, with two abrupt interfaces on Si(001), and has no native oxide, interlayer, hydrogen or fixed charge. The insulator has just enough extra anions to take the electrons of the faces' cut bonds. The insulator was melted and quenched between the faces by the learned potential PET-MAD, with every mass set to 25 u, under restraints that keep the channel whole, its back bonds free of anions, the anions apart and the film unpolarised. Then r²SCAN relaxed it for up to about eight steps at one k-point, with the channel's inner planes held, and lined up the two sides by the potentials at their atoms. The insulator's edges are medians over 6 cells of the glass alone, which PET-MAD quenched and r²SCAN relaxed. They are from PBE0 with 1/ε∞ of exact exchange, in one snapshot of PET-MAD's zero-point and 300 K vibrations. The channel's edges are HSE06's at r²SCAN's lattice, with the valence edge raised as spin–orbit coupling raises r²SCAN's. The code is our DFT code, but for the channel's lattice and spin–orbit shift and the glass's ε∞, which are VASP's.", "check_against_measurements": {"summary": "This method failed its check, against internal photoemission from one group on 12 channels and photoemission from seven groups on silicon. Between channels, a change in the insulator's conduction edge over the channel's valence edge was 0.68 eV off (root mean square), where 0.5 was allowed and predicting no change gives 0.70. A change of insulator was 0.69 eV off for electrons, against 0.64, and 0.87 for holes, against 0.92. Without silica, both were about twice as far off as predicting no change. Against internal photoemission, the conduction edges of insulators other than silica lay 0.5 eV too low on silicon, on average, and 0.5 eV too high on germanium. Barriers for holes were 0.7 eV too high on average, and Al₂O₃'s and HfO₂'s on silicon 0.9 to 2.3 eV too high. Nine of the alloy channels weren't compared, SiGe among them. The channel's gap, which the barrier for electrons subtracts, is unchecked, as are the density, the permittivity and the bonds.", "properties": {}}, "caveats": ["The potential feels no long-range field, and it sets where the ions near the interface end up, and so the interface's dipole. Melting eight pairs again in r²SCAN moved their mean barriers by up to 0.7 eV, and the standard errors leave that out.", "A stack has a gap if r²SCAN gives it over 0.3 eV at its one k-point. The others are averaged in, and the mean is unsound if they are the majority.", "By our own rule, a cell is partly crystallised if its cations' strongest Bragg peak is over half a perfect crystal's. Glassy ones have 0.15 to 0.4 of it, and some lie between.", "The hybrid's gaps of these glasses can miss those of real films by about 2 eV either way. Silica's is 9.9 eV against a measured 8.9 (Afanas'ev and Stesmans, 2000)."], "why_null": "On silicon, melts by this potential put the conduction edges of Al₂O₃, AlN and ZrO₂ 0.9 to 1.7 eV below those from internal photoemission, so such melts' barriers are left null where the cations are mostly Al or mostly Zr.", "against_photoemission": "This very pair wasn't compared. In the check's Al₂O₃ on Si, the insulator's conduction edge over the channel's valence edge is 1.37 eV below the median of 4 series of measurements (whose values span 0.6 eV), and the barrier for holes is 1.87 eV above the median of 6 series of measurements (whose values span 1.0 eV). This design may miss by another amount.", "this_stack": {"electron_barrier_ev": null, "hole_barrier_ev": null, "r2scan_gap_at_one_k_point_ev": 1.13}, "mean_of_all_stacks": {"electron_barrier_ev": null, "hole_barrier_ev": null, "percent_with_a_gap": 90.0}, "partly_crystallised": false, "strongest_bragg_peak_of_the_cations": 0.215, "mean_atom_of_the_channel_faces": {"bonds_to_insulator_anions": 2.0, "bonds_to_insulator_cations": 0.0, "bonds_along_the_face": 0.0, "share_with_under_four_bonds": 0.0}, "largest_force_left_ev_angstrom": 0.028, "quench_ps": 13.8, "structure_from_learned_potential": {"lattice_angstrom": [[10.88, 0.0, 0.0], [0.0, 10.88, 0.0], [0.0, 0.0, 30.675]], "sites_fractional": [["Si", 0.0235, 0.0292, 0.4441], ["Si", 0.243, 0.2255, 0.4517], ["Si", 0.0387, 0.5199, 0.4431], ["Si", 0.2314, 0.7379, 0.4444], ["Si", 0.5337, 0.0269, 0.4401], ["Si", 0.7421, 0.2356, 0.4421], ["Si", 0.5215, 0.5077, 0.445], ["Si", 0.723, 0.7243, 0.441], ["Si", 0.1431, 0.3732, 0.4018], ["Si", 0.3784, 0.1276, 0.401], ["Si", 0.1238, 0.878, 0.4003], ["Si", 0.3768, 0.6237, 0.4025], ["Si", 0.6286, 0.3741, 0.3986], ["Si", 0.8837, 0.1307, 0.3981], ["Si", 0.6283, 0.8743, 0.3972], ["Si", 0.881, 0.6224, 0.4018], ["Si", 0.0075, 0.2579, 0.3554], ["Si", 0.2529, 0.0006, 0.356], ["Si", 0.9987, 0.7522, 0.3558], ["Si", 0.2564, 0.5013, 0.3554], ["Si", 0.4998, 0.2517, 0.355], ["Si", 0.7558, 0.0022, 0.3546], ["Si", 0.4969, 0.7501, 0.3554], ["Si", 0.7546, 0.5005, 0.3554], ["Si", 0.125, 0.125, 0.3103], ["Si", 0.375, 0.375, 0.3103], ["Si", 0.125, 0.625, 0.3103], ["Si", 0.375, 0.875, 0.3103], ["Si", 0.625, 0.125, 0.3103], ["Si", 0.875, 0.375, 0.3103], ["Si", 0.625, 0.625, 0.3103], ["Si", 0.875, 0.875, 0.3103], ["Si", 0.0, 0.0, 0.266], ["Si", 0.25, 0.25, 0.266], ["Si", 0.0, 0.5, 0.266], ["Si", 0.25, 0.75, 0.266], ["Si", 0.5, 0.0, 0.266], ["Si", 0.75, 0.25, 0.266], ["Si", 0.5, 0.5, 0.266], ["Si", 0.75, 0.75, 0.266], ["Si", 0.125, 0.375, 0.2217], ["Si", 0.375, 0.125, 0.2217], ["Si", 0.125, 0.875, 0.2217], ["Si", 0.375, 0.625, 0.2217], ["Si", 0.625, 0.375, 0.2217], ["Si", 0.875, 0.125, 0.2217], ["Si", 0.625, 0.875, 0.2217], ["Si", 0.875, 0.625, 0.2217], ["Si", 0.0, 0.25, 0.1773], ["Si", 0.25, 0.0, 0.1773], ["Si", 0.0, 0.75, 0.1773], ["Si", 0.25, 0.5, 0.1773], ["Si", 0.5, 0.25, 0.1773], ["Si", 0.75, 0.0, 0.1773], ["Si", 0.5, 0.75, 0.1773], ["Si", 0.75, 0.5, 0.1773], ["Si", 0.125, 0.125, 0.133], ["Si", 0.375, 0.375, 0.133], ["Si", 0.125, 0.625, 0.133], ["Si", 0.375, 0.875, 0.133], ["Si", 0.625, 0.125, 0.133], ["Si", 0.875, 0.375, 0.133], ["Si", 0.625, 0.625, 0.133], ["Si", 0.875, 0.875, 0.133], ["Si", 0.9978, 0.0034, 0.0887], ["Si", 0.2495, 0.2495, 0.0888], ["Si", 0.9999, 0.4989, 0.0867], ["Si", 0.2493, 0.7514, 0.0864], ["Si", 0.498, 0.0001, 0.0869], ["Si", 0.7494, 0.2494, 0.0866], ["Si", 0.4962, 0.5023, 0.0883], ["Si", 0.7519, 0.7463, 0.0886], ["Si", 0.1238, 0.3685, 0.0429], ["Si", 0.37, 0.1259, 0.0427], ["Si", 0.1222, 0.8817, 0.0438], ["Si", 0.3713, 0.6231, 0.0406], ["Si", 0.616, 0.3728, 0.0442], ["Si", 0.8758, 0.1242, 0.0413], ["Si", 0.6256, 0.8702, 0.0445], ["Si", 0.8748, 0.6238, 0.0416], ["Si", 0.0203, 0.2282, 0.9949], ["Si", 0.2271, 0.0219, 0.9971], ["Si", 0.9803, 0.7771, 0.9996], ["Si", 0.2629, 0.4744, 0.9976], ["Si", 0.4718, 0.2698, 0.9975], ["Si", 0.7673, 0.9741, 0.0002], ["Si", 0.5266, 0.7241, 0.9989], ["Si", 0.7242, 0.512, 0.0007], ["O", 0.7663, 0.9355, 0.6284], ["Al", 0.7469, 0.8012, 0.5942], ["O", 0.289, 0.8157, 0.4843], ["Al", 0.8774, 0.3994, 0.9215], ["O", 0.3206, 0.0477, 0.705], ["O", 0.8779, 0.7477, 0.8517], ["Al", 0.6066, 0.1047, 0.9242], ["Al", 0.2537, 0.4474, 0.6158], ["O", 0.2441, 0.3412, 0.8847], ["O", 0.3616, 0.4179, 0.6634], ["O", 0.1101, 0.5564, 0.7665], ["O", 0.3578, 0.7744, 0.8824], ["O", 0.3617, 0.249, 0.7692], ["O", 0.3052, 0.2592, 0.4988], ["O", 0.3682, 0.7669, 0.5701], ["O", 0.9483, 0.983, 0.4869], ["O", 0.9672, 0.2793, 0.5512], ["O", 0.1283, 0.4976, 0.6762], ["O", 0.7149, 0.0148, 0.5406], ["Al", 0.0152, 0.2295, 0.6011], ["O", 0.7788, 0.5492, 0.7383], ["O", 0.8364, 0.4789, 0.5417], ["O", 0.3065, 0.4816, 0.7464], ["O", 0.9906, 0.3225, 0.8683], ["Si", 0.3571, 0.4288, 0.8709], ["O", 0.9762, 0.0627, 0.5953], ["O", 0.7636, 0.4433, 0.9573], ["O", 0.5113, 0.662, 0.7696], ["O", 0.6948, 0.0156, 0.9574], ["O", 0.8107, 0.2247, 0.8084], ["Al", 0.4918, 0.0048, 0.8356], ["O", 0.75, 0.2888, 0.7082], ["Al", 0.4688, 0.9847, 0.705], ["Al", 0.2514, 0.8884, 0.6975], ["O", 0.5207, 0.2101, 0.9526], ["O", 0.2979, 0.9581, 0.9559], ["Si", 0.9535, 0.9741, 0.7339], ["O", 0.1493, 0.3437, 0.806], ["O", 0.924, 0.119, 0.7257], ["O", 0.7628, 0.4121, 0.8709], ["O", 0.9689, 0.3693, 0.7294], ["O", 0.0512, 0.7362, 0.9561], ["O", 0.9553, 0.9243, 0.7822], ["Al", 0.8458, 0.8652, 0.8171], ["O", 0.4189, 0.993, 0.5661], ["O", 0.0536, 0.7944, 0.6281], ["O", 0.9562, 0.5368, 0.9067], ["Al", 0.6127, 0.2125, 0.693], ["Al", 0.4452, 0.8874, 0.6103], ["O", 0.5313, 0.9287, 0.6569], ["Al", 0.6383, 0.6285, 0.6549], ["O", 0.6408, 0.1281, 0.4565], ["O", 0.1473, 0.3174, 0.6185], ["O", 0.5134, 0.8541, 0.8107], ["O", 0.4789, 0.4343, 0.4881], ["Al", 0.4973, 0.4402, 0.6319], ["O", 0.5274, 0.3132, 0.7264], ["Al", 0.8228, 0.916, 0.5102], ["O", 0.3432, 0.0329, 0.8215], ["Al", 0.5033, 0.6788, 0.5713], ["Al", 0.0914, 0.6104, 0.9264], ["O", 0.4171, 0.518, 0.9059], ["O", 0.492, 0.7674, 0.946], ["Al", 0.3147, 0.8875, 0.5333], ["O", 0.7583, 0.7928, 0.4861], ["O", 0.9188, 0.5049, 0.8106], ["Al", 0.0422, 0.7695, 0.6845], ["Si", 0.9022, 0.3689, 0.5167], ["O", 0.5759, 0.1365, 0.8106], ["Al", 0.3593, 0.3495, 0.7166], ["O", 0.3033, 0.5124, 0.8301], ["O", 0.5032, 0.9958, 0.8936], ["O", 0.3875, 0.4033, 0.5814], ["O", 0.2108, 0.2676, 0.7085], ["O", 0.6105, 0.4862, 0.6793], ["Al", 0.5492, 0.0513, 0.5349], ["O", 0.6158, 0.0579, 0.7119], ["Al", 0.2176, 0.7536, 0.6042], ["Al", 0.9577, 0.615, 0.8553], ["O", 0.5028, 0.6078, 0.6234], ["O", 0.1686, 0.8771, 0.5624], ["O", 0.1249, 0.1241, 0.9802], ["Al", 0.6217, 0.4562, 0.8481], ["Si", 0.1301, 0.2848, 0.8561], ["O", 0.1312, 0.631, 0.46], ["Al", 0.2522, 0.1491, 0.745], ["O", 0.1322, 0.1241, 0.461], ["O", 0.199, 0.5269, 0.9539], ["Si", 0.4169, 0.7751, 0.7763], ["O", 0.5892, 0.623, 0.8564], ["Al", 0.6618, 0.4358, 0.7324], ["O", 0.96, 0.2596, 0.6585], ["Al", 0.5073, 0.2826, 0.7932], ["Si", 0.215, 0.4699, 0.7908], ["Al", 0.1005, 0.3425, 0.6758], ["O", 0.1494, 0.9039, 0.8462], ["O", 0.5438, 0.2157, 0.551], ["O", 0.3011, 0.8616, 0.6416], ["O", 0.368, 0.3728, 0.9839], ["Si", 0.8959, 0.2544, 0.7076], ["O", 0.8034, 0.2898, 0.487], ["Si", 0.194, 0.0294, 0.8251], ["Al", 0.0252, 0.9052, 0.586], ["O", 0.7515, 0.6436, 0.6112], ["Al", 0.7926, 0.7201, 0.7298], ["O", 0.2856, 0.7444, 0.7954], ["O", 0.5872, 0.8161, 0.5859], ["O", 0.7526, 0.1903, 0.6014], ["O", 0.5988, 0.603, 0.5382], ["Al", 0.1989, 0.5784, 0.7165], ["O", 0.6938, 0.1708, 0.8831], ["O", 0.1443, 0.1397, 0.8561], ["O", 0.8715, 0.8736, 0.9855], ["O", 0.7471, 0.9852, 0.8311], ["O", 0.9493, 0.677, 0.7178], ["O", 0.1526, 0.0636, 0.7752], ["O", 0.6355, 0.4076, 0.5947], ["Al", 0.222, 0.7642, 0.8481], ["O", 0.9626, 0.2949, 0.9531], ["O", 0.7452, 0.7704, 0.782], ["O", 0.1958, 0.7312, 0.7019], ["O", 0.4004, 0.8549, 0.7313], ["O", 0.0752, 0.925, 0.7043], ["Al", 0.4177, 0.3403, 0.5283], ["O", 0.8367, 0.8984, 0.7105], ["O", 0.8781, 0.8577, 0.5624], ["O", 0.1194, 0.6516, 0.8685], ["Al", 0.9436, 0.5249, 0.752], ["Al", 0.6153, 0.7172, 0.8091], ["O", 0.218, 0.5963, 0.6025], ["O", 0.6245, 0.618, 0.9846], ["Al", 0.7118, 0.533, 0.567], ["Al", 0.8705, 0.3581, 0.8321], ["O", 0.4849, 0.9854, 0.4885], ["Al", 0.4011, 0.8926, 0.9219], ["O", 0.5492, 0.244, 0.6411], ["O", 0.6242, 0.6165, 0.4515], ["Al", 0.473, 0.6636, 0.8993], ["Si", 0.625, 0.2584, 0.5947], ["O", 0.4794, 0.3592, 0.8486], ["O", 0.9998, 0.4342, 0.4843], ["Al", 0.6933, 0.9199, 0.6794], ["Al", 0.8096, 0.0471, 0.5889], ["O", 0.6782, 0.752, 0.6887], ["Si", 0.722, 0.1302, 0.8342], ["O", 0.625, 0.4094, 0.7906]]}, "structure_after_r2scan": {"lattice_angstrom": [[10.88, 0.0, 0.0], [0.0, 10.88, 0.0], [0.0, 0.0, 30.675]], "sites_fractional": [["Si", 0.0255, 0.029, 0.4445], ["Si", 0.2433, 0.2264, 0.451], ["Si", 0.0359, 0.5184, 0.442], ["Si", 0.2282, 0.7343, 0.4442], ["Si", 0.5217, 0.0193, 0.4404], ["Si", 0.7313, 0.229, 0.4458], ["Si", 0.5192, 0.5104, 0.4448], ["Si", 0.7232, 0.7237, 0.4411], ["Si", 0.1414, 0.3724, 0.4015], ["Si", 0.3751, 0.1264, 0.4004], ["Si", 0.1219, 0.8763, 0.4007], ["Si", 0.374, 0.6228, 0.4023], ["Si", 0.6253, 0.3704, 0.4006], ["Si", 0.8776, 0.1283, 0.4009], ["Si", 0.6266, 0.8729, 0.3979], ["Si", 0.8789, 0.6211, 0.4016], ["Si", 0.0034, 0.2553, 0.3562], ["Si", 0.2502, 0.9982, 0.3555], ["Si", 0.9975, 0.751, 0.3555], ["Si", 0.2552, 0.5, 0.3549], ["Si", 0.4994, 0.2503, 0.3549], ["Si", 0.7537, 0.0013, 0.3551], ["Si", 0.4953, 0.7487, 0.3553], ["Si", 0.7524, 0.4972, 0.3559], ["Si", 0.125, 0.125, 0.3103], ["Si", 0.375, 0.375, 0.3103], ["Si", 0.125, 0.625, 0.3103], ["Si", 0.375, 0.875, 0.3103], ["Si", 0.625, 0.125, 0.3103], ["Si", 0.875, 0.375, 0.3103], ["Si", 0.625, 0.625, 0.3103], ["Si", 0.875, 0.875, 0.3103], ["Si", 0.0, 0.0, 0.266], ["Si", 0.25, 0.25, 0.266], ["Si", 0.0, 0.5, 0.266], ["Si", 0.25, 0.75, 0.266], ["Si", 0.5, 0.0, 0.266], ["Si", 0.75, 0.25, 0.266], ["Si", 0.5, 0.5, 0.266], ["Si", 0.75, 0.75, 0.266], ["Si", 0.125, 0.375, 0.2217], ["Si", 0.375, 0.125, 0.2217], ["Si", 0.125, 0.875, 0.2217], ["Si", 0.375, 0.625, 0.2217], ["Si", 0.625, 0.375, 0.2217], ["Si", 0.875, 0.125, 0.2217], ["Si", 0.625, 0.875, 0.2217], ["Si", 0.875, 0.625, 0.2217], ["Si", 0.0, 0.25, 0.1773], ["Si", 0.25, 0.0, 0.1773], ["Si", 0.0, 0.75, 0.1773], ["Si", 0.25, 0.5, 0.1773], ["Si", 0.5, 0.25, 0.1773], ["Si", 0.75, 0.0, 0.1773], ["Si", 0.5, 0.75, 0.1773], ["Si", 0.75, 0.5, 0.1773], ["Si", 0.125, 0.125, 0.133], ["Si", 0.375, 0.375, 0.133], ["Si", 0.125, 0.625, 0.133], ["Si", 0.375, 0.875, 0.133], ["Si", 0.625, 0.125, 0.133], ["Si", 0.875, 0.375, 0.133], ["Si", 0.625, 0.625, 0.133], ["Si", 0.875, 0.875, 0.133], ["Si", 0.9978, 0.004, 0.0887], ["Si", 0.2494, 0.2503, 0.0889], ["Si", 0.9999, 0.4995, 0.087], ["Si", 0.2493, 0.752, 0.0868], ["Si", 0.4979, 0.0006, 0.0873], ["Si", 0.7495, 0.2498, 0.087], ["Si", 0.4968, 0.5022, 0.0883], ["Si", 0.7514, 0.7468, 0.0888], ["Si", 0.1242, 0.3709, 0.0431], ["Si", 0.3719, 0.1275, 0.043], ["Si", 0.1237, 0.8823, 0.0441], ["Si", 0.3716, 0.625, 0.0408], ["Si", 0.6176, 0.3733, 0.0442], ["Si", 0.8758, 0.1264, 0.0412], ["Si", 0.6258, 0.8726, 0.0446], ["Si", 0.8757, 0.6251, 0.0419], ["Si", 0.0221, 0.23, 0.996], ["Si", 0.2284, 0.0242, 0.9986], ["Si", 0.9807, 0.7792, 0.0006], ["Si", 0.2649, 0.4758, 0.9984], ["Si", 0.4732, 0.2717, 0.9982], ["Si", 0.7684, 0.9754, 0.0009], ["Si", 0.5289, 0.7245, 0.0], ["Si", 0.7259, 0.5135, 0.0017], ["O", 0.7744, 0.9386, 0.6277], ["Al", 0.7564, 0.8031, 0.5938], ["O", 0.2874, 0.8092, 0.4843], ["Al", 0.8814, 0.4028, 0.9226], ["O", 0.3233, 0.0507, 0.7045], ["O", 0.883, 0.7528, 0.8506], ["Al", 0.6097, 0.1084, 0.9248], ["Al", 0.2566, 0.4567, 0.615], ["O", 0.2458, 0.346, 0.8835], ["O", 0.3651, 0.4251, 0.6629], ["O", 0.1127, 0.562, 0.7647], ["O", 0.3608, 0.7803, 0.8826], ["O", 0.3638, 0.2534, 0.768], ["O", 0.3091, 0.259, 0.498], ["O", 0.3806, 0.7781, 0.5673], ["O", 0.9563, 0.9827, 0.489], ["O", 0.9716, 0.2752, 0.5495], ["O", 0.1335, 0.5021, 0.6741], ["O", 0.7206, 0.0154, 0.5395], ["Al", 0.0223, 0.2314, 0.5993], ["O", 0.7826, 0.5549, 0.7384], ["O", 0.8435, 0.4741, 0.5446], ["O", 0.3085, 0.4859, 0.7455], ["O", 0.9918, 0.326, 0.8678], ["Si", 0.3584, 0.4341, 0.8698], ["O", 0.9818, 0.0664, 0.5946], ["O", 0.7677, 0.4464, 0.9579], ["O", 0.5141, 0.6672, 0.7694], ["O", 0.6967, 0.0185, 0.9578], ["O", 0.8121, 0.2307, 0.8084], ["Al", 0.493, 0.0098, 0.836], ["O", 0.7541, 0.2944, 0.707], ["Al", 0.4727, 0.99, 0.7041], ["Al", 0.2564, 0.8922, 0.6948], ["O", 0.5231, 0.2134, 0.953], ["O", 0.3, 0.9614, 0.957], ["Si", 0.9574, 0.9784, 0.7324], ["O", 0.1502, 0.3502, 0.8052], ["O", 0.9291, 0.1244, 0.7247], ["O", 0.7636, 0.4188, 0.8705], ["O", 0.9724, 0.3754, 0.7274], ["O", 0.0509, 0.7378, 0.9569], ["O", 0.9591, 0.928, 0.7807], ["Al", 0.8501, 0.8701, 0.816], ["O", 0.4372, 0.005, 0.5656], ["O", 0.0636, 0.803, 0.6253], ["O", 0.9601, 0.5395, 0.9063], ["Al", 0.6163, 0.2181, 0.692], ["Al", 0.4563, 0.8971, 0.6082], ["O", 0.5374, 0.9362, 0.6563], ["Al", 0.6399, 0.635, 0.654], ["O", 0.6233, 0.1233, 0.4653], ["O", 0.1507, 0.3238, 0.617], ["O", 0.516, 0.8603, 0.8101], ["O", 0.4758, 0.4441, 0.4895], ["Al", 0.4995, 0.445, 0.6307], ["O", 0.5307, 0.3182, 0.7259], ["Al", 0.828, 0.9149, 0.5095], ["O", 0.3456, 0.0393, 0.821], ["Al", 0.5109, 0.6839, 0.5702], ["Al", 0.0943, 0.6138, 0.9271], ["O", 0.4195, 0.5228, 0.9048], ["O", 0.493, 0.7696, 0.9468], ["Al", 0.3362, 0.8991, 0.5276], ["O", 0.7616, 0.792, 0.4861], ["O", 0.9236, 0.5098, 0.8103], ["Al", 0.0467, 0.7734, 0.6812], ["Si", 0.9011, 0.3656, 0.5164], ["O", 0.5776, 0.1415, 0.8109], ["Al", 0.3625, 0.3544, 0.7154], ["O", 0.3039, 0.5183, 0.8291], ["O", 0.5052, 0.9998, 0.8939], ["O", 0.3899, 0.4066, 0.5814], ["O", 0.2139, 0.2721, 0.7069], ["O", 0.6125, 0.494, 0.6793], ["Al", 0.5591, 0.0641, 0.5286], ["O", 0.6185, 0.0647, 0.7115], ["Al", 0.23, 0.765, 0.6001], ["Al", 0.9613, 0.6196, 0.8556], ["O", 0.5058, 0.6116, 0.6222], ["O", 0.1834, 0.8904, 0.5605], ["O", 0.1262, 0.1256, 0.9812], ["Al", 0.6228, 0.4616, 0.8475], ["Si", 0.1311, 0.29, 0.8551], ["O", 0.1273, 0.6282, 0.4607], ["Al", 0.2544, 0.1535, 0.7436], ["O", 0.1339, 0.1244, 0.4615], ["O", 0.2012, 0.5285, 0.9543], ["Si", 0.4198, 0.7806, 0.7756], ["O", 0.5917, 0.6289, 0.8559], ["Al", 0.6641, 0.4428, 0.7316], ["O", 0.965, 0.2623, 0.6572], ["Al", 0.5101, 0.287, 0.7919], ["Si", 0.2167, 0.4754, 0.7896], ["Al", 0.1042, 0.3474, 0.674], ["O", 0.1525, 0.9093, 0.8455], ["O", 0.5485, 0.225, 0.5496], ["O", 0.3112, 0.8674, 0.6399], ["O", 0.3697, 0.3748, 0.984], ["Si", 0.8998, 0.2593, 0.7062], ["O", 0.7939, 0.2869, 0.4903], ["Si", 0.1965, 0.0348, 0.8242], ["Al", 0.0362, 0.9118, 0.5821], ["O", 0.7587, 0.6462, 0.6121], ["Al", 0.7963, 0.7265, 0.7286], ["O", 0.2889, 0.7507, 0.7953], ["O", 0.5969, 0.8166, 0.5876], ["O", 0.7517, 0.1895, 0.6022], ["O", 0.6097, 0.607, 0.5388], ["Al", 0.2028, 0.5836, 0.7146], ["O", 0.697, 0.1733, 0.8831], ["O", 0.1453, 0.1451, 0.8547], ["O", 0.8727, 0.8756, 0.9858], ["O", 0.7516, 0.9904, 0.83], ["O", 0.9525, 0.6827, 0.7154], ["O", 0.1554, 0.0687, 0.7743], ["O", 0.6395, 0.4111, 0.5956], ["Al", 0.2254, 0.7698, 0.8483], ["O", 0.9667, 0.2969, 0.9533], ["O", 0.7487, 0.7748, 0.7812], ["O", 0.1996, 0.7363, 0.7003], ["O", 0.405, 0.8589, 0.7302], ["O", 0.0777, 0.9286, 0.7027], ["Al", 0.4178, 0.3441, 0.5279], ["O", 0.8381, 0.9043, 0.7102], ["O", 0.8857, 0.8597, 0.5619], ["O", 0.1226, 0.6579, 0.8691], ["Al", 0.9462, 0.5302, 0.7512], ["Al", 0.6185, 0.7233, 0.8085], ["O", 0.2291, 0.6072, 0.6015], ["O", 0.6261, 0.6189, 0.9848], ["Al", 0.7194, 0.5346, 0.5679], ["Al", 0.8715, 0.3643, 0.8321], ["O", 0.4688, 0.9763, 0.4897], ["Al", 0.4039, 0.8968, 0.9231], ["O", 0.5498, 0.2496, 0.6407], ["O", 0.6224, 0.6183, 0.4527], ["Al", 0.4755, 0.6689, 0.8995], ["Si", 0.6266, 0.2619, 0.5942], ["O", 0.4802, 0.3648, 0.8472], ["O", 0.993, 0.4297, 0.4822], ["Al", 0.6971, 0.9251, 0.6778], ["Al", 0.815, 0.0499, 0.5874], ["O", 0.6804, 0.7575, 0.6882], ["Si", 0.7242, 0.1348, 0.834], ["O", 0.6272, 0.4145, 0.7898]]}, "definitions": "The barrier for holes is the channel's valence edge less the insulator's, and that for electrons is the insulator's conduction edge less the channel's. By our own rule, the glass's valence edge passes over one filled level for every 20 anions, which in oxides usually puts it 0.2 to 0.7 eV under the highest, and with nitrogen can put it further. Its conduction edge passes over up to as many empty levels that are spread over fewer than ten atoms.", "run_times": ["r²SCAN and HSE06 on the channel's crystal in our DFT code (8 atoms): 26 s on 16 vCPUs (Intel Xeon).", "melt, quench and vibrations of the glass with PET-MAD, 6 runs (117 atoms): 1,820 to 1,961 s each on 4 vCPUs (AMD EPYC).", "r²SCAN relaxation of the glass in our DFT code, 6 runs (117 atoms): 81 to 266 s each on 16 vCPUs (AMD EPYC).", "levels of the glass in our DFT code, once with HSE06 and twice with dielectric-dependent PBE0, 6 runs (117 atoms): 115 to 319 s each on 16 vCPUs (AMD EPYC).", "melt and quench of the insulator on the channel with PET-MAD, 10 runs (234 atoms): 831 to 1,575 s each on 16 vCPUs (AMD EPYC, Intel Xeon).", "r²SCAN relaxation of the stack in our DFT code, 10 runs (234 atoms): 92 to 159 s each on 16 vCPUs (AMD EPYC, Intel Xeon)."]}